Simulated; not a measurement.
{"formula": "Ru6ZnGa5", "space_group": "Cmmm", "property": "plasma frequency and Fermi velocity", "method": {"name": "r²SCAN", "program": "The DFT code and BoltzTraP2 26.3.1", "known_error": "In our tests on 28 metals, its plasma frequencies missed the measured ones by 13% in the median and were mostly too high, most of all in the magnets Fe and FeSn, at 1.7 and 2.6 times the measured."}, "notes": ["BoltzTraP2 interpolated the bands from 10958 irreducible k-points. The sums over the Fermi surface are at 300 K, without spin–orbit coupling. The plasma frequency is Drude's, unscreened. All electrons are taken to have one mean free path λ, which isn't calculated. Correlations that make electrons heavier are left out.", "These are the figures of the magnetic order that is given, and can change much with that order."], "caution": "The crystal's structure or ground state is in some doubt; see the notes after the results.", "values": {"plasma_frequency_eV": 6.47, "rms_fermi_velocity_1e5_m_per_s": 5.26, "resistivity_times_mean_free_path_1e-16_ohm_m2": 7.16, "lowest_plasma_frequency_eV": 6.22, "highest_plasma_frequency_eV": 6.67, "resistivity_times_mean_free_path_along_best_axis_1e-16_ohm_m2": 6.83, "resistivity_times_mean_free_path_along_worst_axis_1e-16_ohm_m2": 7.71, "spin_polarisation_of_current_percent": 3}, "structure": {"cell": {"a": 4.241, "b": 12.727, "c": 5.999}, "sites": [["Ru", "4k", 0, 0, 0.2549], ["Ru", "8n", 0, 0.3317, 0.2502], ["Zn", "2b", 0.5, 0, 0], ["Ga", "2c", 0.5, 0, 0.5], ["Ga", "4i", 0, 0.1635, 0], ["Ga", "4j", 0, 0.1669, 0.5]], "relaxed_in": "r²SCAN", "starting_structure": "a calculated one from the Alexandria database"}, "ground_state": {"method": "r²SCAN", "program": "dft", "energy_above_hull_meV_per_atom": 34, "magnetic_order": "ferromagnetic", "kind_of_order_is_decided_in_this_method": false}, "notes_on_the_results": {"notes": ["The plasma frequency is 6.67 eV along a, 6.50 along c and 6.22 along b, with a root mean square of 6.47.", "The resistivity times λ is 6.83 × 10⁻¹⁶ Ω m² along a, 7.01 along c and 7.71 along b, with a harmonic mean of 7.16.", "The mean plasma frequency is 4.65 eV for the majority spin and 4.50 eV for the minority spin, which add in squares. In these sums the two spins have 0.24 and 0.54 states per eV and atom, with root-mean-square velocities of 6.75 and 4.41 × 10⁵ m/s. With one relaxation time, the current's spin polarisation is 3%, in favour of the majority spin.", "The remaining notes are on the crystal's structure and ground state.", "The magnetic order is undecided, since the lowest states are too close to rank with confidence. DFT often gives a metal weak moments that the real one lacks, so this one's may not be real.", "The ground state leaves out spin–orbit coupling, which is strong on Ru, and can change or remove the moments, and with them the order and any gap."]}, "run_times": {"this_property": ["r²SCAN single point with band energies, 35 runs (12 atoms, 540 k-points, spin-polarised): from 27 s (bands at 220 k-points) to 1.9 min (bands at 644 k-points) on 16 vCPUs, summing to 26 min.", "BoltzTraP2, band interpolation and Boltzmann transport, 4 runs (12 atoms): from 17 s (22 bands, 88 irreducible k-points) to 38 s (23 bands, 1,463 irreducible k-points) on 4 vCPUs (AMD EPYC), summing to 1.7 min.", "BoltzTraP2, band interpolation and Boltzmann transport, 2 runs (12 atoms, 24 bands): 71 s (4,048 irreducible k-points) and 7.1 min (10,958 irreducible k-points) on 32 vCPUs.", "Together these used 11 vCPU-hours."]}}